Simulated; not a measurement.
{"formula": "LiVMoO6", "space_group": "Cm", "property": "orbital make-up of the electronic states", "method": {"name": "r²SCAN, with Löwdin's projections of the states", "program": "our DFT code", "known_error": "In our tests on 61 crystals, our DFT code and VASP agreed within 0.05 eV on a centre and 1 point on a share nine times in ten, but another choice of orbitals often changes a share by 10 to 60% of itself, and typically moves a centre by 0.1 eV, or by 0.3 for an early metal's d and 0.7 for a metal's p."}, "notes": ["Our DFT code projects the states on free atoms' orbitals, made orthogonal by Löwdin's method, and our own script averages over energy, so counts and shares are approximate.", "A shell's centre is the mean energy of the middle 80% of its filled states, over all its element's atoms, and its marks are the means around their 10% and 90% points. Its count includes its share of the bonds, so a formally empty shell has one too.", "What a shell has below the lowest energy that is counted, as in the 2s bands of N, O and F, is left out, so its count can be short.", "Energies are from the valence-band top, and states are counted down to −12 eV. A shell may have gaps between its marks, so its centre is a mean and needn't be a level. Weight in a distant band can pull a mark far out, and the centre too.", "The shares of the highest filled and the lowest empty state are means over any states that are degenerate with them. Those within 0.3 eV can differ, since a flatter band nearby can outweigh that state.", "The rest of the states lies in shells that aren't named, such as most elements' outer s, or in no orbital, as between the atoms. Most metals' empty p shells aren't projected on, so their neighbours' counts and shares take in part of that weight.", "The remaining notes are on the crystal's structure and ground state.", "In a chromate or an alkali metal's vanadate, the gap in r²SCAN can be too wide, as four were by 15 to 23% in our tests."], "structure": {"cell": {"a": 9.334, "b": 3.628, "c": 6.659, "beta": 111.86}, "sites": [["Li", "2a", 0, 0, 0], ["V", "2a", 0.2105, 0, 0.6869], ["Mo", "2a", 0.8356, 0, 0.3796], ["O", "2a", 0.0456, 0, 0.7294], ["O", "2a", 0.3325, 0, 0.4698], ["O", "2a", 0.3503, 0, 0.9207], ["O", "2a", 0.6821, 0, 0.1404], ["O", "2a", 0.7175, 0, 0.5991], ["O", "2a", 0.9951, 0, 0.306]], "relaxed_in": "r²SCAN", "starting_structure": "a calculated one from the Materials Project"}, "values": {"filled_shells": {"V 3d": {"electrons_per_atom": 2.9, "centre_eV": -2.81, "lower_mark_eV": -4.5, "upper_mark_eV": -1.4}, "Mo 4d": {"electrons_per_atom": 3.3, "centre_eV": -4.17, "lower_mark_eV": -5.7, "upper_mark_eV": -2.3}, "O 2p": {"electrons_per_atom": 4.7, "centre_eV": -2.21, "lower_mark_eV": -4.7, "upper_mark_eV": -0.5}}, "shares_within_0.3_eV_of_the_valence_band_top_percent": {"O 2p": 97, "V 3d": 1, "the rest": 1}, "shares_within_0.3_eV_of_the_conduction_band_bottom_percent": {"Mo 4d": 42, "V 3d": 27, "O 2p": 25, "the rest": 5}, "shares_of_the_highest_filled_state_percent": {"O 2p": 98, "the rest": 1}, "shares_of_the_lowest_empty_state_percent": {"Mo 4d": 47, "V 3d": 24, "O 2p": 22, "the rest": 7}}, "ground_state": {"method": "r²SCAN", "program": "our DFT code", "energy_above_hull_meV_per_atom": 11, "magnetic_order": "none"}, "run_times": {"this_property": ["Our DFT code, r²SCAN single point with density of states (9 atoms, 256 k-points, 2,601-point k-mesh for the density of states): 56 s on 16 vCPUs (Intel Xeon)."]}}